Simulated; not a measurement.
{"formula": "LuRu", "space_group": "Pm-3m", "property": "Mössbauer parameters", "of": {"nucleus": "99Ru"}, "method": {"name": "r²SCAN", "program": "dft", "known_error": "In our tests its isomer shifts missed 11 measured ones by 0.06 mm/s on average, of a range of 1.9."}, "notes": ["The parameters are for atoms at rest. Velocities are for the γ ray of 89.4 keV.", "The isomer shift is against Ru metal, from the density at the nucleus by a straight line that is fitted to the measured shifts of 11 sites. Four of those are complex ions, which we calculated in salts of our own choice."], "values": {"sites": {"Ru": {"isomer_shift_mm_per_s": -0.21, "quadrupole_coupling_mm_per_s": 0}}}, "structure": {"cell": {"a": 3.312}, "sites": [["Lu", "1a", 0, 0, 0], ["Ru", "1b", 0.5, 0.5, 0.5]], "relaxed_in": "r²SCAN", "starting_structure": "a measured one from the Crystallography Open Database"}, "ground_state": {"method": "r²SCAN", "program": "dft", "energy_above_hull_meV_per_atom": 0, "magnetic_order": "none"}, "notes_on_the_results": {"notes": ["By Löwdin's projections, Ru's d orbitals hold 7.53 electrons. These counts move charge from anions to cations, so they compare only between sites with like neighbours, and to about 0.03 electron."]}, "run_times": {"this_property": ["r²SCAN single point with electric field gradients, 2 runs (2 atoms): 8 s (10,976 k-points) and 14 s (27,648 k-points) on 4 vCPUs (AMD EPYC).", "r²SCAN single point (2 atoms, 5,488 k-points): 8 s on 4 vCPUs (AMD EPYC).", "Together these used 2.0 vCPU-minutes."]}}